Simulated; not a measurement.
{"series": "dissociative adsorption, as the cover of the other sites changes (reaction: H₂O(g) → OH* + H*; crystal: Ge; face: (001)-2×1; at the two atoms of one dimer (bare Ge and bare Sn))", "what_changes": "the cover of the other sites", "about": "These values are gathered from the members' own records, and the series may have further members that aren't given here. A pair of members is compared in the methods that have both. The methods disagree on it if two put it in opposite orders, each by more than any stated margin, and it's otherwise too close to tell if one is within that margin. Signs are counted likewise. A percentage is null where the mean size is within the margin. Agreement between methods doesn't show that they're right.", "quantities": [{"quantity": "the barrier from the lowest earlier minimum on the surface to the saddle, in eV", "methods_and_checks": [{"for": ["H"], "about": "Plane-wave PAW DFT on slabs in the DFT code, with no zero-point terms. A learned potential proposed the structures, r²SCAN+rVV10 converged them, and any other method is a single point on those. This sort of step missed our check against measurements. Against 3 measured activation energies of hydrides' and HCl's sticking on Si(001) and Ge(001), with zero-point terms added and the lowest of our mechanisms for each, r²SCAN+rVV10 was off by 0.33 eV on average (98% of their mean size), and too low in each. On the same structures the error was 0.26 eV (77%) in HSE06-D3(BJ), 0.21 eV (62%) in rev-vdW-DF2, 0.19 eV (57%) in RPBE. An apparent activation energy of sticking is only a rough measure of the saddle's energy from the gas. RPBE has no dispersion term, so can put a state that dispersion binds, as it does a large adsorbed molecule, far too high. The methods' agreement is therefore also counted without it. A value “on a cluster” is a hybrid's on the slab, corrected to the named method on a cluster that is cut from it, and so isn't independent of that hybrid's."}, {"for": ["none"], "about": "Plane-wave PAW DFT on slabs in the DFT code, with no zero-point terms. A learned potential proposed the structures, r²SCAN+rVV10 converged them, and any other method is a single point on those. This sort of step missed our check against measurements. Against 3 measured activation energies of hydrides' and HCl's sticking on Si(001) and Ge(001), with zero-point terms added and the lowest of our mechanisms for each, r²SCAN+rVV10 was off by 0.33 eV on average (98% of their mean size), and too low in each. On the same structures the error was 0.26 eV (77%) in HSE06-D3(BJ), 0.21 eV (62%) in rev-vdW-DF2, 0.19 eV (57%) in RPBE. An apparent activation energy of sticking is only a rough measure of the saddle's energy from the gas. RPBE has no dispersion term, so can put a state that dispersion binds, as it does a large adsorbed molecule, far too high. The methods' agreement is therefore also counted without it."}], "members": [{"member": "H", "r²SCAN+rVV10": 0.95, "HSE06-D3(BJ)": 1.11, "rev-vdW-DF2": 1.06, "RPBE": 1.1, "ωB97M-V on a cluster": 1.21}, {"member": "none", "r²SCAN+rVV10": 1.18, "HSE06-D3(BJ)": 1.34, "rev-vdW-DF2": 1.21, "RPBE": 1.29}], "agreement": {"margin": 0.03, "all methods but RPBE and ωB97M-V on a cluster": {"on_each_member's_sign": {"agree": 2, "disagree": 0}, "on_each_pair's_order": {"agree": 1, "disagree": 0}}, "all methods": {"on_each_member's_sign": {"agree": 2, "disagree": 0}, "on_each_pair's_order": {"agree": 1, "disagree": 0}}, "HSE06-D3(BJ) against r²SCAN+rVV10": {"on_each_member's_sign": {"agree": 2, "disagree": 0}, "on_each_pair's_order": {"agree": 1, "disagree": 0}, "mean_difference": 0.16, "mean_absolute_difference_as_percent_of_the_mean_size": 15.0, "mean_absolute_difference_in_changes_between_members_as_percent_of_their_mean_size": 0.0}, "rev-vdW-DF2 against r²SCAN+rVV10": {"on_each_member's_sign": {"agree": 2, "disagree": 0}, "on_each_pair's_order": {"agree": 1, "disagree": 0}, "mean_difference": 0.07, "mean_absolute_difference_as_percent_of_the_mean_size": 6.6, "mean_absolute_difference_in_changes_between_members_as_percent_of_their_mean_size": 34.8}, "RPBE against r²SCAN+rVV10": {"on_each_member's_sign": {"agree": 2, "disagree": 0}, "on_each_pair's_order": {"agree": 1, "disagree": 0}, "mean_difference": 0.13, "mean_absolute_difference_as_percent_of_the_mean_size": 12.2, "mean_absolute_difference_in_changes_between_members_as_percent_of_their_mean_size": 17.4}}}, {"quantity": "the largest rise on the whole way from the reactants to the products, any desorption included, in eV", "methods_and_checks": [{"for": ["H"], "about": "Plane-wave PAW DFT on slabs in the DFT code, with no zero-point terms. A learned potential proposed the structures, r²SCAN+rVV10 converged them, and any other method is a single point on those. This sort of step missed our check against measurements. Against 3 measured activation energies of hydrides' and HCl's sticking on Si(001) and Ge(001), with zero-point terms added and the lowest of our mechanisms for each, r²SCAN+rVV10 was off by 0.33 eV on average (98% of their mean size), and too low in each. On the same structures the error was 0.26 eV (77%) in HSE06-D3(BJ), 0.21 eV (62%) in rev-vdW-DF2, 0.19 eV (57%) in RPBE. An apparent activation energy of sticking is only a rough measure of the saddle's energy from the gas. RPBE has no dispersion term, so can put a state that dispersion binds, as it does a large adsorbed molecule, far too high. The methods' agreement is therefore also counted without it. A value “on a cluster” is a hybrid's on the slab, corrected to the named method on a cluster that is cut from it, and so isn't independent of that hybrid's."}, {"for": ["none"], "about": "Plane-wave PAW DFT on slabs in the DFT code, with no zero-point terms. A learned potential proposed the structures, r²SCAN+rVV10 converged them, and any other method is a single point on those. This sort of step missed our check against measurements. Against 3 measured activation energies of hydrides' and HCl's sticking on Si(001) and Ge(001), with zero-point terms added and the lowest of our mechanisms for each, r²SCAN+rVV10 was off by 0.33 eV on average (98% of their mean size), and too low in each. On the same structures the error was 0.26 eV (77%) in HSE06-D3(BJ), 0.21 eV (62%) in rev-vdW-DF2, 0.19 eV (57%) in RPBE. An apparent activation energy of sticking is only a rough measure of the saddle's energy from the gas. RPBE has no dispersion term, so can put a state that dispersion binds, as it does a large adsorbed molecule, far too high. The methods' agreement is therefore also counted without it."}], "members": [{"member": "H", "r²SCAN+rVV10": 0.95, "HSE06-D3(BJ)": 1.11, "rev-vdW-DF2": 1.06, "RPBE": 1.1, "ωB97M-V on a cluster": 1.21}, {"member": "none", "r²SCAN+rVV10": 1.18, "HSE06-D3(BJ)": 1.34, "rev-vdW-DF2": 1.21, "RPBE": 1.29}], "agreement": {"margin": 0.03, "all methods but RPBE and ωB97M-V on a cluster": {"on_each_member's_sign": {"agree": 2, "disagree": 0}, "on_each_pair's_order": {"agree": 1, "disagree": 0}}, "all methods": {"on_each_member's_sign": {"agree": 2, "disagree": 0}, "on_each_pair's_order": {"agree": 1, "disagree": 0}}, "HSE06-D3(BJ) against r²SCAN+rVV10": {"on_each_member's_sign": {"agree": 2, "disagree": 0}, "on_each_pair's_order": {"agree": 1, "disagree": 0}, "mean_difference": 0.16, "mean_absolute_difference_as_percent_of_the_mean_size": 15.0, "mean_absolute_difference_in_changes_between_members_as_percent_of_their_mean_size": 0.0}, "rev-vdW-DF2 against r²SCAN+rVV10": {"on_each_member's_sign": {"agree": 2, "disagree": 0}, "on_each_pair's_order": {"agree": 1, "disagree": 0}, "mean_difference": 0.07, "mean_absolute_difference_as_percent_of_the_mean_size": 6.6, "mean_absolute_difference_in_changes_between_members_as_percent_of_their_mean_size": 34.8}, "RPBE against r²SCAN+rVV10": {"on_each_member's_sign": {"agree": 2, "disagree": 0}, "on_each_pair's_order": {"agree": 1, "disagree": 0}, "mean_difference": 0.13, "mean_absolute_difference_as_percent_of_the_mean_size": 12.2, "mean_absolute_difference_in_changes_between_members_as_percent_of_their_mean_size": 17.4}}}, {"quantity": "the saddle's energy from the gas, in eV", "methods_and_checks": [{"for": ["H"], "about": "Plane-wave PAW DFT on slabs in the DFT code, with no zero-point terms. A learned potential proposed the structures, r²SCAN+rVV10 converged them, and any other method is a single point on those. This sort of step missed our check against measurements. Against 3 measured activation energies of hydrides' and HCl's sticking on Si(001) and Ge(001), with zero-point terms added and the lowest of our mechanisms for each, r²SCAN+rVV10 was off by 0.33 eV on average (98% of their mean size), and too low in each. On the same structures the error was 0.26 eV (77%) in HSE06-D3(BJ), 0.21 eV (62%) in rev-vdW-DF2, 0.19 eV (57%) in RPBE. An apparent activation energy of sticking is only a rough measure of the saddle's energy from the gas. RPBE has no dispersion term, so can put a state that dispersion binds, as it does a large adsorbed molecule, far too high. The methods' agreement is therefore also counted without it. A value “on a cluster” is a hybrid's on the slab, corrected to the named method on a cluster that is cut from it, and so isn't independent of that hybrid's."}, {"for": ["none"], "about": "Plane-wave PAW DFT on slabs in the DFT code, with no zero-point terms. A learned potential proposed the structures, r²SCAN+rVV10 converged them, and any other method is a single point on those. This sort of step missed our check against measurements. Against 3 measured activation energies of hydrides' and HCl's sticking on Si(001) and Ge(001), with zero-point terms added and the lowest of our mechanisms for each, r²SCAN+rVV10 was off by 0.33 eV on average (98% of their mean size), and too low in each. On the same structures the error was 0.26 eV (77%) in HSE06-D3(BJ), 0.21 eV (62%) in rev-vdW-DF2, 0.19 eV (57%) in RPBE. An apparent activation energy of sticking is only a rough measure of the saddle's energy from the gas. RPBE has no dispersion term, so can put a state that dispersion binds, as it does a large adsorbed molecule, far too high. The methods' agreement is therefore also counted without it."}], "members": [{"member": "H", "r²SCAN+rVV10": 0.34, "HSE06-D3(BJ)": 0.57, "rev-vdW-DF2": 0.57, "RPBE": 0.89, "ωB97M-V on a cluster": 0.57}, {"member": "none", "r²SCAN+rVV10": 0.51, "HSE06-D3(BJ)": 0.74, "rev-vdW-DF2": 0.7, "RPBE": 1.08}], "agreement": {"margin": 0.03, "all methods but RPBE and ωB97M-V on a cluster": {"on_each_member's_sign": {"agree": 2, "disagree": 0}, "on_each_pair's_order": {"agree": 1, "disagree": 0}}, "all methods": {"on_each_member's_sign": {"agree": 2, "disagree": 0}, "on_each_pair's_order": {"agree": 1, "disagree": 0}}, "HSE06-D3(BJ) against r²SCAN+rVV10": {"on_each_member's_sign": {"agree": 2, "disagree": 0}, "on_each_pair's_order": {"agree": 1, "disagree": 0}, "mean_difference": 0.23, "mean_absolute_difference_as_percent_of_the_mean_size": 54.1, "mean_absolute_difference_in_changes_between_members_as_percent_of_their_mean_size": 0.0}, "rev-vdW-DF2 against r²SCAN+rVV10": {"on_each_member's_sign": {"agree": 2, "disagree": 0}, "on_each_pair's_order": {"agree": 1, "disagree": 0}, "mean_difference": 0.21, "mean_absolute_difference_as_percent_of_the_mean_size": 49.4, "mean_absolute_difference_in_changes_between_members_as_percent_of_their_mean_size": 23.5}, "RPBE against r²SCAN+rVV10": {"on_each_member's_sign": {"agree": 2, "disagree": 0}, "on_each_pair's_order": {"agree": 1, "disagree": 0}, "mean_difference": 0.56, "mean_absolute_difference_as_percent_of_the_mean_size": 131.8, "mean_absolute_difference_in_changes_between_members_as_percent_of_their_mean_size": 11.8}}}, {"quantity": "the adsorption energy, in eV", "methods_and_checks": [{"for": ["H"], "about": "Plane-wave PAW DFT on slabs in the DFT code, with no zero-point terms. A learned potential proposed the structures, r²SCAN+rVV10 converged them, and any other method is a single point on those. This sort of step missed our check against measurements. Against 3 measured activation energies of hydrides' and HCl's sticking on Si(001) and Ge(001), with zero-point terms added and the lowest of our mechanisms for each, r²SCAN+rVV10 was off by 0.33 eV on average (98% of their mean size), and too low in each. On the same structures the error was 0.26 eV (77%) in HSE06-D3(BJ), 0.21 eV (62%) in rev-vdW-DF2, 0.19 eV (57%) in RPBE. An apparent activation energy of sticking is only a rough measure of the saddle's energy from the gas. RPBE has no dispersion term, so can put a state that dispersion binds, as it does a large adsorbed molecule, far too high. The methods' agreement is therefore also counted without it. A value “on a cluster” is a hybrid's on the slab, corrected to the named method on a cluster that is cut from it, and so isn't independent of that hybrid's."}, {"for": ["none"], "about": "Plane-wave PAW DFT on slabs in the DFT code, with no zero-point terms. A learned potential proposed the structures, r²SCAN+rVV10 converged them, and any other method is a single point on those. This sort of step missed our check against measurements. Against 3 measured activation energies of hydrides' and HCl's sticking on Si(001) and Ge(001), with zero-point terms added and the lowest of our mechanisms for each, r²SCAN+rVV10 was off by 0.33 eV on average (98% of their mean size), and too low in each. On the same structures the error was 0.26 eV (77%) in HSE06-D3(BJ), 0.21 eV (62%) in rev-vdW-DF2, 0.19 eV (57%) in RPBE. An apparent activation energy of sticking is only a rough measure of the saddle's energy from the gas. RPBE has no dispersion term, so can put a state that dispersion binds, as it does a large adsorbed molecule, far too high. The methods' agreement is therefore also counted without it."}], "members": [{"member": "H", "r²SCAN+rVV10": -0.61, "HSE06-D3(BJ)": -0.54, "rev-vdW-DF2": -0.5, "RPBE": -0.21, "ωB97M-V on a cluster": -0.63}, {"member": "none", "r²SCAN+rVV10": -0.68, "HSE06-D3(BJ)": -0.6, "rev-vdW-DF2": -0.51, "RPBE": -0.21}], "agreement": {"margin": 0.03, "all methods but RPBE and ωB97M-V on a cluster": {"on_each_member's_sign": {"agree": 2, "disagree": 0}, "on_each_pair's_order": {"agree": 0, "disagree": 0, "too_close_to_tell": 1}}, "all methods": {"on_each_member's_sign": {"agree": 2, "disagree": 0}, "on_each_pair's_order": {"agree": 0, "disagree": 0, "too_close_to_tell": 1}}, "HSE06-D3(BJ) against r²SCAN+rVV10": {"on_each_member's_sign": {"agree": 2, "disagree": 0}, "on_each_pair's_order": {"agree": 1, "disagree": 0}, "mean_difference": 0.075, "mean_absolute_difference_as_percent_of_the_mean_size": 11.6, "mean_absolute_difference_in_changes_between_members_as_percent_of_their_mean_size": 14.3}, "rev-vdW-DF2 against r²SCAN+rVV10": {"on_each_member's_sign": {"agree": 2, "disagree": 0}, "on_each_pair's_order": {"agree": 0, "disagree": 0, "too_close_to_tell": 1}, "mean_difference": 0.14, "mean_absolute_difference_as_percent_of_the_mean_size": 21.7, "mean_absolute_difference_in_changes_between_members_as_percent_of_their_mean_size": 85.7}, "RPBE against r²SCAN+rVV10": {"on_each_member's_sign": {"agree": 2, "disagree": 0}, "on_each_pair's_order": {"agree": 0, "disagree": 0, "too_close_to_tell": 1}, "mean_difference": 0.435, "mean_absolute_difference_as_percent_of_the_mean_size": 67.4, "mean_absolute_difference_in_changes_between_members_as_percent_of_their_mean_size": 100.0}}}, {"quantity": "the reaction energy, in eV", "methods_and_checks": [{"for": ["H"], "about": "Plane-wave PAW DFT on slabs in the DFT code, with no zero-point terms. A learned potential proposed the structures, r²SCAN+rVV10 converged them, and any other method is a single point on those. This sort of step missed our check against measurements. Against 3 measured activation energies of hydrides' and HCl's sticking on Si(001) and Ge(001), with zero-point terms added and the lowest of our mechanisms for each, r²SCAN+rVV10 was off by 0.33 eV on average (98% of their mean size), and too low in each. On the same structures the error was 0.26 eV (77%) in HSE06-D3(BJ), 0.21 eV (62%) in rev-vdW-DF2, 0.19 eV (57%) in RPBE. An apparent activation energy of sticking is only a rough measure of the saddle's energy from the gas. RPBE has no dispersion term, so can put a state that dispersion binds, as it does a large adsorbed molecule, far too high. The methods' agreement is therefore also counted without it. A value “on a cluster” is a hybrid's on the slab, corrected to the named method on a cluster that is cut from it, and so isn't independent of that hybrid's."}, {"for": ["none"], "about": "Plane-wave PAW DFT on slabs in the DFT code, with no zero-point terms. A learned potential proposed the structures, r²SCAN+rVV10 converged them, and any other method is a single point on those. This sort of step missed our check against measurements. Against 3 measured activation energies of hydrides' and HCl's sticking on Si(001) and Ge(001), with zero-point terms added and the lowest of our mechanisms for each, r²SCAN+rVV10 was off by 0.33 eV on average (98% of their mean size), and too low in each. On the same structures the error was 0.26 eV (77%) in HSE06-D3(BJ), 0.21 eV (62%) in rev-vdW-DF2, 0.19 eV (57%) in RPBE. An apparent activation energy of sticking is only a rough measure of the saddle's energy from the gas. RPBE has no dispersion term, so can put a state that dispersion binds, as it does a large adsorbed molecule, far too high. The methods' agreement is therefore also counted without it."}], "members": [{"member": "H", "r²SCAN+rVV10": -1.05, "HSE06-D3(BJ)": -0.89, "rev-vdW-DF2": -0.64, "RPBE": -0.42, "ωB97M-V on a cluster": -1.07}, {"member": "none", "r²SCAN+rVV10": -0.87, "HSE06-D3(BJ)": -0.72, "rev-vdW-DF2": -0.52, "RPBE": -0.24}], "agreement": {"margin": 0.03, "all methods but RPBE and ωB97M-V on a cluster": {"on_each_member's_sign": {"agree": 2, "disagree": 0}, "on_each_pair's_order": {"agree": 1, "disagree": 0}}, "all methods": {"on_each_member's_sign": {"agree": 2, "disagree": 0}, "on_each_pair's_order": {"agree": 1, "disagree": 0}}, "HSE06-D3(BJ) against r²SCAN+rVV10": {"on_each_member's_sign": {"agree": 2, "disagree": 0}, "on_each_pair's_order": {"agree": 1, "disagree": 0}, "mean_difference": 0.155, "mean_absolute_difference_as_percent_of_the_mean_size": 16.1, "mean_absolute_difference_in_changes_between_members_as_percent_of_their_mean_size": 5.6}, "rev-vdW-DF2 against r²SCAN+rVV10": {"on_each_member's_sign": {"agree": 2, "disagree": 0}, "on_each_pair's_order": {"agree": 1, "disagree": 0}, "mean_difference": 0.38, "mean_absolute_difference_as_percent_of_the_mean_size": 39.6, "mean_absolute_difference_in_changes_between_members_as_percent_of_their_mean_size": 33.3}, "RPBE against r²SCAN+rVV10": {"on_each_member's_sign": {"agree": 2, "disagree": 0}, "on_each_pair's_order": {"agree": 1, "disagree": 0}, "mean_difference": 0.63, "mean_absolute_difference_as_percent_of_the_mean_size": 65.6, "mean_absolute_difference_in_changes_between_members_as_percent_of_their_mean_size": 0.0}}}]}